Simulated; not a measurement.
{"formula": "Ca3SiO", "space_group": "Imma", "property": "point defect", "of": {"defect": "O vacancy"}, "method": {"name": "HSE06 supercell at one k-point, with the atoms held where r²SCAN left them after a search in PBEsol, and corrected for its size", "program": "VASP 6.6.1, with our DFT code for the band gap and the permittivities, and pydefect 0.10.1 for the correction", "known_error": "Seven anion vacancies' levels were 0.5 eV from measured ones on average."}, "notes": ["The remaining notes are on the crystal's structure and ground state.", "A measured crystal that otherwise matches it is reported with a distortion to a lower symmetry, which the calculated one lacks."], "caution": "Some of these results are doubtful; see the notes after them.", "values": {"host_band_gap_eV": 0.59, "stable_charges": [1, 0], "further_charges_may_be_stable": true, "transition_levels": [{"charges": "+1/0", "above_valence_band_eV": 0.05, "below_conduction_band_eV": 0.54}]}, "structure": {"cell": {"a": 6.636, "b": 9.387, "c": 6.659}, "sites": [["Ca", "4e", 0, 0.25, 0.0361], ["Ca", "8g", 0.25, 0.5184, 0.25], ["Si", "4e", 0, 0.25, 0.501], ["O", "4a", 0, 0, 0]], "relaxed_in": "r²SCAN", "starting_structure": "a calculated one from the Materials Project"}, "ground_state": {"method": "r²SCAN", "program": "our DFT code", "energy_above_hull_meV_per_atom": 0, "magnetic_order": "none"}, "notes_on_the_results": {"notes": ["Charges from +2 to 0 were calculated, in a supercell of 60 atoms whose images lie 11.5 Å apart. There, at one mean-value k-point, away from Γ, VASP relaxed six defect structures with PBEsol, and then, with r²SCAN, the best at each charge that the defect held. A relaxation stops, often at its first step in the second functional, once it is predicted to gain under 4 meV more in the first or 8 meV in the second, and that gain is counted. One that runs out of steps may have up to 50 meV left. The size correction (after Kumagai and Oba) uses a static permittivity of 28 to 32 by axis, from our DFT code's perturbation theory with r²SCAN. That functional gives this crystal a direct gap of only 0.30 eV, so the permittivity is a rough one, from a coarse k-mesh that avoids the points of high symmetry.", "VASP then ran HSE06 on two of the defect's structures and on the perfect cell, with the atoms held. Those are the states that were stable in r²SCAN or might become so, and the hybrid hasn't tested any other charge. The valence-band top is the perfect cell's highest level, moved by r²SCAN's step from its k-point to the true top, and the gap of 0.6 eV is HSE06's by our DFT code.", "As the Fermi level rises through the gap, the defect's charge goes from +1 to 0. (+1/0) lies 0.05 eV above the valence-band top and 0.54 eV below the conduction-band bottom. No negative state was found to be stable in the gap.", "Counting from the valence-band top, the study from r²SCAN's energies, in the same gap, has (+1/0) at 0.12 eV.", "At a charge of +1, with one unpaired electron and 74% of the atoms' spin on six Ca, its 6 nearest Ca (at first 2.36 Å away) move about 0.1 Å outwards. At a charge of 0, its 6 nearest Ca (at first 2.36 Å away) move about 0.05 Å outwards.", "No run was made at a negative charge, since the search stops where PBEsol shows no level of the defect's own for more electrons, so such a state isn't ruled out.", "The level (+1/0) lies so near the valence-band top that the charge +1 may not be stable.", "The remaining notes are on the crystal's structure and ground state.", "In r²SCAN, a gap as narrow as this crystal's is often half the real one, or less."]}, "run_times": {"this_property": ["Our DFT code, r²SCAN single point (10 atoms, 48 k-points): 4 s on 4 vCPUs (AMD EPYC).", "Our DFT code, HSE06 single point (10 atoms, 4×4×4 k-mesh): 19 s on 16 vCPUs (AMD EPYC).", "Our DFT code, r²SCAN single point with band energies (10 atoms, 108 k-points, bands at 4 k-points): 10 s on 4 vCPUs (AMD EPYC).", "Our DFT code, r²SCAN DFPT permittivity and Born charges with their ground state (10 atoms, 48 k-points): 64 s on 16 vCPUs (AMD EPYC).", "Our DFT code, r²SCAN DFPT Γ-point phonons with their ground state (10 atoms, 48 k-points): 5.3 min on 16 vCPUs (AMD EPYC).", "pydefect, finite-size charge corrections, 7 runs: 2 to 4 s each on 4 vCPUs (AMD EPYC), summing to 16 s.", "Its runs, timed or not, include those on the perfect crystal, and the semilocal search for the defect's structures."]}}